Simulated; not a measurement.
{"step": "Hf(HN(CH3)2)(N(CH3)2)2Cp(NH)* → Hf(N(CH3)2)2Cp(NH)* + HN(CH3)2*", "abbreviations": {"Cp": "cyclopentadienyl, C5H5"}, "face": "HfN(100)", "about": "Part of a network of reactions for the thermal atomic layer deposition of HfN on itself. The slab was cut from the crystal at rev-vdW-DF2's lattice (a = 4.529 Å), and is 6.9 Å thick, with its lowest 50% of atoms held and Hf and N outermost. In rev-vdW-DF2 it had the lowest surface energy of 6 endings with the film's own formula, of 6 low-index faces that aren't polar, each in its smallest cell. In rev-vdW-DF2's tests of this slab with Cl, CO and an adatom, a finer k-mesh than the energies' moved an energy of adsorption by up to 0.02 eV (1.1%), a wider cell (where the site was the same) by 0.01 eV (0.6%), and more held layers by 0.07 eV (3.0%), where the percentages are of those energies' mean size. Its low work function can bring the program's warning of density in the vacuum, but 7.5 Å more vacuum moved the energies of NH₃, NH₂ and Br by at most 0.001 eV (0.1% of their binding). Vibrations are taken on a rigid slab, so by the reduced mass the stretch of a bond to one of its N, other than H's, can be a quarter or more too low.", "method": "Plane-wave PAW DFT in our DFT code. rev-vdW-DF2 made the structures and vibrations, from starts that learned potentials proposed, and r²SCAN+rVV10, optB88-vdW and RPBE are single points on those structures. optB88-vdW is close kin to rev-vdW-DF2, so their agreement shows little, and RPBE has no dispersion, so it binds large fragments too weakly. A star marks what is adsorbed. Each fragment is alone in its cell on a clean face, where a film that grows is crowded and rough. Energies are electronic, with no zero-point energy unless they say so. The slab is Hf60N60, with its lowest 60 atoms held, in a cell of 1.54 nm² by 27.5 Å, with a dipole correction. Its k-mesh is 2×2 shifted for structures and 3×3 shifted for energies, which are extrapolated from a Gaussian smearing of 0.2 eV. Each energy had a search for lower electronic states. rev-vdW-DF2's also tested for a magnet, and the other methods have spin only where it found one. Wavenumbers are with the slab held still, so by the reduced mass the stretch of a bond to one of its atoms is too low, by up to about half where that atom is much the lighter. Reactants and products are each at their lowest found, and apart, from runs that aren't among those timed here. Atoms count as bonded within 1.22 times the sum of their covalent radii plus 0.1 Å, and hollows of different stacking aren't told apart.", "search": "The learned potential PET-MAD began 18 scans and 40 guesses with the bonds half made, and refined the lowest, which it also tried at 24 other places. Another learned potential climbed from 32 copies of the lowest tops. A second search began from a low pose of Hf(HN(CH3)2)(N(CH3)2)2Cp(NH)* that DFT had relaxed, and DFT also tried pulling that apart. DFT tried 4 of the lowest paths, and a lower one may exist. Moves between sites and conformers are taken to be faster than the step. One calculator jumped between all these structures, which is the likely cause of any warning on its trajectory's energy.", "known_errors": ["Against 15 barriers of small molecules on Ru, Rh, Ir and NiAl, derived from measurements (three are those of functionals that match molecular beams, one of them RPBE), the mean absolute error was 0.41 eV (46% of the mean size) in rev-vdW-DF2, 0.50 (55%) in r²SCAN+rVV10, 0.35 (39%) in optB88-vdW and 0.16 (18%) in RPBE. On average rev-vdW-DF2 put the 7 from the gas 0.56 eV (77%) too low, the 5 splittings on the surface 0.29 eV (31%) too low and the 3 recombinations 0.28 eV (22%) too high. In rev-vdW-DF2, 29 differences between them of over 0.2 eV (0.87 on average) were 58% off, and 86% had the right sign. So rev-vdW-DF2 missed our pass mark (0.2 eV and 25%, with differences under 50% off and 85% right in sign). RPBE met it. Trends between faces are barely tested. No measured case had a halogen, a precursor or a large ligand, or was on Mo or a silicide.", "In all 26 whole reactions that were checked against tabulated enthalpies (of metal halides, carbonyls and RuO₄), all four methods put the way from the gaseous precursor to the film too far uphill, by a mean 1.6 to 1.9 eV a molecule (47% to 57% of the mean size). Their spread doesn't show this error, and how it's shared among the steps is unknown.", "A random 162 steps were searched again on PET-MAD alone, about three times as hard and from another seed. In rev-vdW-DF2 its top was over 0.1 eV lower (about 14% of a typical barrier) in 24, and that much higher in 11. Only 10 of the lower ones were converged saddles that lead to the products, and those were at most 0.5 eV lower.", "As a test of the program alone, VASP made r²SCAN+rVV10 single points on the same structures for 1099 steps of smaller fragments without spin. Its barriers differed from our DFT code's by a mean 0.004 eV (0.6% of their mean size), and by at most 0.03."], "outcome": "On the lowest proposed path DFT found no saddle, and its start relaxed straight to the products. The top is no stationary point: DFT relaxed it with its reacting coordinates held where PET-MAD's path was highest, and with springs on any other bond within the adsorbate that was about to part.", "top_above_the_reactants_eV": {"r²SCAN+rVV10": 0.81, "RPBE": 0.84}, "reaction_energy_eV": {"rev-vdW-DF2": -0.72, "r²SCAN+rVV10": -0.81, "optB88-vdW": -0.7, "RPBE": -0.72, "range": "0.11 eV, 15% of their mean size (0.11 eV without RPBE)", "signs": "agree"}, "rates": {"about": "By transition-state theory, at kT/h over the highest in free energy of the top and the two sides, with no tunnelling, diffusion or count of equivalent paths. Where two fragments meet, a constant is per site, and is to be multiplied by both coverages. The adsorbate's atoms vibrate harmonically on a rigid slab, with imaginary modes and those under 50 cm⁻¹ raised to that, which understates the entropy of what is loosely bound.", "°C": [200, 300, 400], "forward": {"rev-vdW-DF2_zero_point_change_to_the_top_eV": 0.08, "rev-vdW-DF2_prefactor_over_the_top_at_300_°C_per_s": "1.5e+12", "log10_rate_constant_per_s": {"rev-vdW-DF2": [3.1, 4.6, 5.7], "r²SCAN+rVV10": [2.7, 4.3, 5.5], "optB88-vdW": [3.1, 4.6, 5.7], "RPBE": [2.4, 4.1, 5.3], "range": [0.7, 0.5, 0.4], "range_without_RPBE": [0.4, 0.3, 0.2]}}, "backward": {"rev-vdW-DF2_zero_point_change_to_the_top_eV": 0.03, "rev-vdW-DF2_prefactor_over_the_top_at_300_°C_per_s": "1.1e+12", "log10_rate_constant_per_s": {"rev-vdW-DF2": [-4.3, -1.4, 0.6], "r²SCAN+rVV10": [-5.6, -2.5, -0.4], "optB88-vdW": [-4.1, -1.3, 0.7], "RPBE": [-4.9, -1.9, 0.1], "range": [1.5, 1.2, 1.1], "range_without_RPBE": [1.5, 1.2, 1.1]}}}, "in_rev-vdW-DF2": {"apart": {"Hf(HN(CH3)2)(N(CH3)2)2Cp(NH)*": "Hf to 4 Hf and 1 N; N to 1 Hf (×3); C to 1 Hf", "Hf(N(CH3)2)2Cp(NH)*": "Hf to 4 Hf and 1 N; N to 1 Hf (×3)", "HN(CH3)2*": "N to 1 Hf"}, "along_the_path": {"top": {"eV_against_the_top_on_the_structures_mesh": 0.0, "parting_Hf1–N6_Å": 2.91, "bonded": "Hf to 3 Hf and 1 N; N to 1 Hf (×3)"}, "after": {"eV_against_the_top_on_the_structures_mesh": -0.59, "parting_Hf1–N6_Å": 4.6, "bonded": "Hf to 4 Hf and 1 N; N to 1 Hf (×3)"}}, "at_the_top": {"bonds_to_the_slab_Å": {"Hf1–N(s)": [2.52], "Hf1–Hf(s)": [3.36, 3.58, 3.6], "N16–Hf(s)": [2.32], "N25–Hf(s)": [2.32], "N40–Hf(s)": [2.11]}, "own_bonds_Å": {"C2–N6": 1.48, "N6–C8": 1.49, "Hf1–N16": 2.41, "C12–N16": 1.47, "N16–C17": 1.47, "Hf1–N25": 2.44, "C21–N25": 1.47, "N25–C26": 1.47, "Hf1–C30": 2.62, "Hf1–C32": 2.56, "C30–C32": 1.42, "Hf1–C34": 2.57, "C32–C34": 1.42, "Hf1–C36": 2.62, "C34–C36": 1.41, "Hf1–C38": 2.65, "C30–C38": 1.41, "C36–C38": 1.41, "Hf1–N40": 1.98}, "bader_charge_e": -0.92, "bader_charges_e": {"Hf1": 2.22, "C2": 0.29, "N6": -0.98, "C8": 0.29, "C12": 0.29, "N16": -1.18, "C17": 0.3, "C21": 0.3, "N25": -1.18, "C26": 0.3, "C30": -0.14, "C32": -0.16, "C34": -0.13, "C36": -0.12, "C38": -0.13, "N40": -1.38}, "work_function_eV": {"clean": 2.87, "with_it": 2.63}, "d_band_centre_of_the_bonded_atoms_when_clean_eV": 1.44, "largest_move_of_a_slab_atom_Å": 0.28, "wavenumbers_cm-1": "15i 51 57 68 74 85 101 112 125 131 145 152 171 176 197 213 216 230 236 242 246 250 257 261 264 267 281 288 363 370 383 388 434 445 455 484 491 528 566 591 595 627 757 778 788 801 830 836 840 872 889 892 897 933 991 1010 1015 1017 1020 1044 1054 1058 1064 1066 1081 1084 1085 1109 1110 1144 1170 1189 1192 1225 1252 1352 1353 1374 1380 1381 1384 1387 1406 1411 1413 1416 1420 1427 1434 1439 1442 1443 1450 1451 1455 1458 1466 1473 2706 2708 2801 2830 2867 2879 2888 2891 2905 2911 2958 2999 3007 3022 3042 3045 3063 3088 3118 3135 3144 3158 3162 3189 3413", "structure_Å": "Hf1 0.00 0.00 2.77; C2 -2.60 -2.75 3.06; H3 -2.97 -2.22 2.17; H4 -3.02 -2.26 3.95; H5 -2.96 -3.79 3.02; N6 -1.12 -2.66 3.11; H7 -0.76 -3.10 2.24; C8 -0.69 -3.60 4.19; H9 0.35 -3.44 4.47; H10 -0.83 -4.65 3.88; H11 -1.32 -3.43 5.08; C12 -3.38 0.55 2.83; H13 -3.57 -0.45 2.44; H14 -4.22 1.21 2.50; H15 -3.43 0.51 3.93; N16 -2.10 1.09 2.33; C17 -2.07 2.50 2.73; H18 -1.13 2.97 2.45; H19 -2.93 3.06 2.26; H20 -2.23 2.63 3.82; C21 3.19 -0.69 2.75; H22 3.16 0.37 2.48; H23 3.34 -0.78 3.85; H24 4.09 -1.17 2.30; N25 1.96 -1.37 2.31; C26 2.12 -2.76 2.77; H27 2.22 -2.83 3.87; H28 3.05 -3.20 2.36; H29 1.28 -3.39 2.45; C30 -0.62 -0.63 5.24; H31 -1.29 -1.46 5.44; C32 0.79 -0.68 5.12; H33 1.41 -1.56 5.21; C34 1.26 0.64 4.92; H35 2.29 0.95 4.80; C36 0.14 1.51 4.91; H37 0.16 2.58 4.76; C38 -1.02 0.72 5.11; H39 -2.04 1.09 5.19; N40 1.00 1.61 2.18; H41 1.45 2.32 2.76; Hf(s) 1.80 -1.41 0.00; Hf(s) -2.09 0.92 0.01; Hf(s) 1.03 1.70 0.07; N(s) -0.16 -0.27 0.28"}}, "notes": ["Whatever has over nine atoms other than H is in a wider cell than the rest. Each energy is taken against its own cell's clean slab.", "Another path has a saddle in rev-vdW-DF2, at +0.70 eV from this top."], "run_times": ["a search for a fragment's poses with the learned potential PET-MAD (161 atoms): 3,429 s on 16 vCPUs (Intel Xeon).", "a search for a step's saddles with the learned potential PET-MAD, 2 runs (161 atoms): 2,125 to 2,917 s each on 16 vCPUs (AMD EPYC, Intel Xeon).", "rev-vdW-DF2 search for a saddle and its ends in our DFT code, with the learned potential PET-MAD choosing the steps, 4 runs (161 atoms): 2,128 to 5,630 s each on 16 vCPUs (AMD EPYC, Intel Xeon).", "rev-vdW-DF2 relaxation of a slab in our DFT code (120 atoms): 125 s on 16 vCPUs (AMD EPYC).", "a run of our DFT code that needed more memory, 2 runs (120 to 161 atoms): 339 to 345 s each on 16 vCPUs (AMD EPYC, Intel Xeon).", "rev-vdW-DF2 single point on a slab in our DFT code, with a search for lower electronic states, 2 runs (120 to 161 atoms): 1,102 to 1,563 s each on 32 vCPUs (Intel Xeon).", "r²SCAN+rVV10 single point on a slab in our DFT code, with a search for lower electronic states, 2 runs (120 to 161 atoms): 994 to 1,245 s each on 16 vCPUs (Intel Xeon).", "optB88-vdW single point on a slab in our DFT code, with a search for lower electronic states, 2 runs (120 to 161 atoms): 255 to 323 s each on 16 vCPUs (AMD EPYC, Intel Xeon).", "RPBE single point on a slab in our DFT code, with a search for lower electronic states, 2 runs (120 to 161 atoms): 218 to 226 s each on 16 vCPUs (AMD EPYC, Intel Xeon).", "rev-vdW-DF2 single point on a slab in our DFT code, with a search for lower electronic states (120 atoms): 122 s on 16 vCPUs (AMD EPYC).", "searches for saddles and their ends with a learned potential, and not DFT (161 atoms): 39 s on one shared H100.", "rev-vdW-DF2 force constants of an adsorbate by finite differences in our DFT code, 7 runs (161 atoms): 1,940 to 3,610 s each on 16 vCPUs (AMD EPYC, Intel Xeon)."]}